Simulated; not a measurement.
{"formula": "Ni2PtS6", "space_group": "C2/m", "property": "infrared spectrum", "method": {"name": "r²SCAN+rVV10, from the harmonic vibrations at Γ and the Born charges, with the response to a field in r²SCAN", "program": "dft", "known_error": "In our tests of r²SCAN on 200 measured infrared and Raman lines of 41 crystals, half of the frequencies were within 1.6% and nine in ten within 7%, soft ones worst, but no intensity was compared with a measurement."}, "notes": ["By symmetry, the optical modes are 8Ag + 4Bg, seen in Raman spectra alone; and 4Au + 8Bu, seen in infrared spectra alone.", "Only a few kinds of bond are examined in naming a mode's motion, so it may also stretch others.", "The lines are at their harmonic, transverse frequencies. Stability away from Γ wasn't calculated. Intensities are areas, averaged over directions and for a mole of the formula as it's written. A relative one has the largest as 100, and is null where symmetry forbids the line. Brackets give the direction of the field that is absorbed. Only the main shares of the kinetic energy are given.", "The values leave out spin–orbit coupling."], "caution": "Some of these results are doubtful; see the notes after them.", "structure": {"cell": {"a": 11.087, "b": 3.383, "c": 9.53, "beta": 114.74}, "sites": [["Ni", "4i", 0.3306, 0, 0.662], ["Pt", "2a", 0, 0, 0], ["S", "4i", 0.019, 0, 0.2577], ["S", "4i", 0.3168, 0, 0.421], ["S", "4i", 0.3366, 0, 0.903]], "relaxed_in": "r²SCAN+rVV10", "starting_structure": "a calculated one from the Alexandria database"}, "values": {"infrared_active_lines": 12, "strongest_line_cm-1": null}, "ground_state": {"method": "r²SCAN+rVV10", "program": "dft", "energy_above_hull_meV_per_atom": 97, "magnetic_order": "none"}, "notes_on_the_results": {"notes": ["In r²SCAN+rVV10 the gap is only 0.13 eV, under the 0.3 eV that we ask of an infrared spectrum. So the spectrum's numbers are only as calculated, and none but the number of lines counts as a value.", "The Born charges, as means over directions and each element's atoms, are 1.50 for Ni, 1.94 for Pt and −0.83 for S. A line's dipole needn't follow from the mean Born charges, since their principal values run from −0.30 to 2.65 for Ni, from −0.02 to 3.50 for Pt and from −1.83 to 0.23 for S.", "The remaining notes are on the crystal's structure and ground state.", "In r²SCAN+rVV10, a gap as narrow as this crystal's is often half the real one, or less."]}, "run_times": {"this_property": ["r²SCAN+rVV10 finite-difference Γ-point phonons with their ground state (9 atoms, 288 k-points): 2.1 min on 16 vCPUs (Intel Xeon).", "r²SCAN DFPT permittivity and Born charges with their ground state (9 atoms, 288 k-points, further k-points of its own for the field's response): 87 s on 16 vCPUs (Intel Xeon).", "Together these used 58 vCPU-minutes."]}}